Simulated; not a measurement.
{"formula": "Bi4O7", "space_group": "P-1", "property": "surface energy and band edges", "of": {"face": "(0 0 1)", "terminations": ["O, with Bi at 0.26 Å beneath it as cut", "O, with Bi at 0.42 Å beneath it as cut"]}, "method": {"name": "r²SCAN on a slab, with HSE06 for the band edges that are marked so", "program": "dft", "known_error": "We haven't tested such a face's values against measurement."}, "notes": ["The surface stress is rough: in our test on one face of a metal, it went from 0.8 to 1.9 N/m with the mesh and the thickness.", "The cut breaks 10.8 Bi–O (2.06 to 2.65 Å) bonds per nm², besides 8.7 Bi–O (2.72 to 2.97 Å) contacts, for the two new faces together.", "The slab's two sides differ, so its energy and stress are their means, and any pair of numbers is in the order of the terminations.", "The slab is bare and stoichiometric. A learned potential (PET-OMat) chose its cut and starting positions, from which r²SCAN relaxed it, with its middle held. A reconstruction may have been missed.", "The values leave out spin–orbit coupling.", "The remaining notes are on the crystal's structure and ground state.", "The gap in r²SCAN is typically 20 to 30% too narrow, by our tests."], "caution": "Some of these results are doubtful; see the notes after them.", "values": {"mean_surface_energy_J_per_m2": 0.68, "ionisation_energy_eV": null, "electron_affinity_eV": null, "mean_tensile_surface_stress_averaged_over_directions_N_per_m": 0.8, "outer_atoms_move_out_from_slab_middle_A": [{"O": -0.71}, {"O": -0.44}]}, "structure": {"cell": {"a": 6.77, "b": 7.01, "c": 7.816, "alpha": 72.7, "beta": 88.79, "gamma": 76.6}, "sites": [["Bi", "1a", 0, 0, 0], ["Bi", "1b", 0, 0, 0.5], ["Bi", "2i", 0.2635, 0.4889, 0.3809], ["Bi", "2i", 0.2737, 0.5203, 0.8749], ["Bi", "2i", 0.4842, 0.0067, 0.7586], ["O", "2i", 0.1115, 0.9113, 0.7733], ["O", "2i", 0.102, 0.6819, 0.535], ["O", "2i", 0.1068, 0.6836, 0.1302], ["O", "2i", 0.2859, 0.0462, 0.4371], ["O", "2i", 0.2842, 0.0677, 0.0237], ["O", "2i", 0.4758, 0.376, 0.6905], ["O", "2i", 0.4739, 0.3386, 0.132]], "relaxed_in": "r²SCAN", "starting_structure": "a measured one from the Crystallography Open Database", "slab": {"atoms": 66, "thickness_A": 22.4, "surface_cell": {"a": 6.77, "b": 7.01, "gamma": 76.6}}}, "ground_state": {"method": "r²SCAN", "program": "dft", "energy_above_hull_meV_per_atom": 0, "magnetic_order": "none"}, "notes_on_the_results": {"notes": ["Once relaxed, the slab seems to have an electric field inside, which tilts its levels from one face to the other. So its levels are unreliable, and aren't given as values.", "Relaxing forms new Bi–O bonds of 2.01 Å in place of severed ones.", "It moves O atoms by up to 1.4 Å, so the values are of a face that has rearranged, and may no longer end as it was cut.", "The slab has next to no gap, because its faces have states of their own or charge passes between them. Moments or a larger reconstruction could open a gap and lower the energy.", "The surface stress isn't converged with thickness: a thinner slab gives 1.1 N/m.", "Another cut of this face, which the learned potential puts about as low or lower, wasn't calculated to the end or failed a check."]}, "run_times": {"this_property": ["The learned potential PET-OMat, first guess at the structure, which DFT may not use (22 atoms): 10 s on 4 vCPUs (AMD EPYC).", "The learned potential PET-OMat, screening and relaxations of candidate slabs, 4 runs: from 2.2 min (at most 128 atoms, 1 face) to 8.1 min (at most 128 atoms, 15 faces) on 16 vCPUs, summing to 19 min.", "r²SCAN relaxation in a fixed cell, 12 runs (cell with vacuum): from 2.3 min (66 atoms, 6 k-points, 7 steps) to 33 min (88 atoms, 6 k-points, 23 steps) on 16 vCPUs, summing to 2.1 h.", "r²SCAN single point, 26 runs: from 7 s (22 atoms, 45 k-points) to 22 min (66 atoms, 64 k-points, cell with vacuum) on 16 vCPUs, summing to 76 min.", "r²SCAN single point, 3 runs: from 12 s (22 atoms, 36 k-points) to 86 s (44 atoms, 4 k-points, cell with vacuum) on 4 vCPUs, summing to 2.1 min.", "r²SCAN single point (132 atoms, 32 k-points, cell with vacuum): 20 min on 32 vCPUs (AMD EPYC).", "r²SCAN single point with band energies, 5 runs (66 atoms, bands at 20 k-points, cell with vacuum): from 2.0 min (9 k-points) to 25 min (64 k-points) on 16 vCPUs, summing to 40 min.", "r²SCAN single point with band energies, 2 runs (22 atoms, bands at 1 k-point): 16 s (3×3×3 k-mesh) and 22 s (36 k-points) on 4 vCPUs (AMD EPYC).", "HSE06 single point with band energies (22 atoms, 36 k-points, bands at 5 k-points): 4.7 min on 16 vCPUs (Intel Xeon).", "HSE06 single point, 4 runs (44 atoms, cell with vacuum): from 8.4 min to 13 min (both of those: 4 k-points) on 16 vCPUs (AMD EPYC), summing to 46 min.", "Together these used 93 vCPU-hours.", "These runs were for 7 cuts of its faces together."]}}